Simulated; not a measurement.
{"formula": "Ni8ZnGe2", "space_group": "Immm", "property": "plasma frequency and Fermi velocity", "method": {"name": "r²SCAN", "program": "The DFT code and BoltzTraP2 26.3.1", "known_error": "In our tests on 28 metals, its plasma frequencies missed the measured ones by 13% in the median and were mostly too high, most of all in the magnets Fe and FeSn, at 1.7 and 2.6 times the measured."}, "notes": ["BoltzTraP2 interpolated the bands from 645 irreducible k-points. The sums over the Fermi surface are at 300 K, without spin–orbit coupling. The plasma frequency is Drude's, unscreened. All electrons are taken to have one mean free path λ, which isn't calculated. Correlations that make electrons heavier are left out."], "values": {"plasma_frequency_eV": 3.47, "rms_fermi_velocity_1e5_m_per_s": 3.0, "resistivity_times_mean_free_path_1e-16_ohm_m2": 14.1, "lowest_plasma_frequency_eV": 2.94, "highest_plasma_frequency_eV": 3.85, "resistivity_times_mean_free_path_along_best_axis_1e-16_ohm_m2": 11.4, "resistivity_times_mean_free_path_along_worst_axis_1e-16_ohm_m2": 18.9}, "structure": {"cell": {"a": 3.706, "b": 6.354, "c": 10.757}, "sites": [["Ni", "4g", 0, 0.2903, 0], ["Ni", "4i", 0, 0, 0.152], ["Ni", "8l", 0, 0.2288, 0.3384], ["Zn", "2b", 0, 0.5, 0.5], ["Ge", "4j", 0.5, 0, 0.3163]], "relaxed_in": "r²SCAN", "starting_structure": "a calculated one from the Alexandria database"}, "ground_state": {"method": "r²SCAN", "program": "dft", "energy_above_hull_meV_per_atom": 65, "magnetic_order": "none"}, "notes_on_the_results": {"notes": ["The plasma frequency is 3.85 eV along b, 3.56 along a and 2.94 along c, with a root mean square of 3.47. On their own k-mesh, these sums have 0.59 states per eV and atom at the Fermi level.", "The resistivity times λ is 11.4 × 10⁻¹⁶ Ω m² along b, 13.8 along a and 18.9 along c, with a harmonic mean of 14.1."]}, "run_times": {"this_property": ["r²SCAN single point with band energies, 5 runs (11 atoms, 432 k-points): from 12 s (bands at 320 k-points) to 25 s (bands at 645 k-points) on 16 vCPUs, summing to 89 s.", "BoltzTraP2, band interpolation and Boltzmann transport, 3 runs (11 atoms, 8 bands): from 6 s (98 irreducible k-points) to 8 s (645 irreducible k-points) on 4 vCPUs (AMD EPYC), summing to 21 s.", "Together these used 25 vCPU-minutes."]}}